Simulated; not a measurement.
{"formula": "K2InGaBr4", "space_group": "P2/m", "property": "spin–orbit splittings at the band edges", "method": {"name": "r²SCAN with spin–orbit coupling", "program": "dft", "known_error": "In our tests on 11 semiconductors with no atom heavier than tellurium, r²SCAN's split-off energies were typically 5% under the measured ones (in Carrier and Wei, arXiv:cond-mat/0403409), while its gaps are usually too narrow, and its spin splittings have had only one test against measurement (Sakano et al., arXiv:1205.3005)."}, "notes": ["The bands, and so the gap, were made self-consistent with spin–orbit coupling, with no atom moved.", "The crystal has an inversion, which with time reversal keeps every level twofold, so no band's spins are split.", "Coordinates of k are in the reciprocal axes of the conventional cell.", "The remaining notes are on the crystal's structure and ground state.", "The gap of a halide in r²SCAN+rVV10 is typically 25 to 35% too narrow, by our tests."], "structure": {"cell": {"a": 7.939, "b": 4.575, "c": 7.953, "beta": 109.35}, "sites": [["K", "1a", 0, 0, 0], ["K", "1f", 0, 0.5, 0.5], ["In", "1e", 0.5, 0.5, 0], ["Ga", "1g", 0.5, 0, 0.5], ["Br", "2m", 0.2498, 0, 0.7418], ["Br", "2n", 0.2554, 0.5, 0.2594]], "relaxed_in": "r²SCAN+rVV10", "starting_structure": "a calculated one from the Alexandria database"}, "values": {"r²SCAN_gap_without_the_coupling_eV": 2.85, "r²SCAN_gap_with_the_coupling_eV": 2.83, "valence_top_at": "zone-boundary point k = (0, 0, 0.5)", "conduction_bottom_at": "zone-boundary point k = (0.5, 0, 0)", "valence_spin_splitting_meV": 0, "valence_spin_splitting_coefficient_α_eV_Å": 0, "conduction_spin_splitting_meV": 0, "conduction_spin_splitting_coefficient_α_eV_Å": 0}, "ground_state": {"method": "r²SCAN+rVV10", "program": "dft", "energy_above_hull_meV_per_atom": 103, "magnetic_order": "none"}, "notes_on_the_results": {"notes": ["Without the coupling, neither edge is a threefold level that lies clear of the other bands, so no split-off energy is given."]}, "run_times": {"this_property": ["r²SCAN single point, 2 runs (8 atoms): 10 s (32 k-points) and 20 s (128 k-points) on 4 vCPUs (Intel Xeon).", "r²SCAN single point with band energies (8 atoms, 32 k-points, bands at 102 k-points): 6 s on 16 vCPUs (Intel Xeon).", "r²SCAN single point with band energies (8 atoms, 32 k-points, bands at 51 k-points): 21 s on 4 vCPUs (Intel Xeon).", "r²SCAN+SOC single point with band energies (8 atoms, 32 k-points, with a search for the band edges over many further k-points): 10 s on 16 vCPUs (Intel Xeon).", "Together these used 7.7 vCPU-minutes."]}}